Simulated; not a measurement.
{"formula": "Ti2GaC", "space_group": "R-3m", "property": "Bader charges", "method": {"name": "r²SCAN, with Bader's analysis of the density", "program": "our DFT code", "known_error": "In our tests on over 100 crystals, our DFT code's and VASP's mean charges of an element differed by 0.01 e in the median, and by about 0.3 e at most, in perchlorates, where our DFT code's match a calculation with all the electrons."}, "notes": ["A Bader charge is not an oxidation state: in a salt it's usually smaller, and in an alloy it also counts how the atoms share the space.", "Our own script averages the atoms' charges, and gives any maximum of the density on a bond between two like atoms of a non-metal or metalloid to those atoms.", "Electrons between the atoms, as in an electride, count as an atom's unless the density has a maximum there."], "caution": "The crystal's structure or ground state is in some doubt; see the notes after the results.", "structure": {"cell": {"a": 3.068, "c": 20.019}, "sites": [["Ti", "6c", 0, 0, 0.2239], ["Ga", "3a", 0, 0, 0], ["C", "3b", 0, 0, 0.5]], "relaxed_in": "r²SCAN", "starting_structure": "a calculated one from the Alexandria database"}, "values": {"mean_charges_e": {"Ti": 1.52, "Ga": -0.98, "C": -2.06}, "mean_basin_volumes_Å3": {"Ti": 9.7, "Ga": 22.1, "C": 13.0}}, "ground_state": {"method": "r²SCAN", "program": "our DFT code", "energy_above_hull_meV_per_atom": 33, "magnetic_order": "none"}, "notes_on_the_results": {"notes": ["The remaining notes are on the crystal's structure and ground state.", "The crystal lies 33 meV per atom above another structure of this formula, one from the Materials Project in space group P6_3/mmc."]}, "run_times": {"this_property": ["Our DFT code, r²SCAN single point with Bader charges (4 atoms, 4,624 k-points): 18 s on 4 vCPUs (AMD EPYC)."]}}